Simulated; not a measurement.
{"formula": "CrCl3", "space_group": "C2/m", "property": "each d shell's own U and V, and the gap and moments with them", "method": {"name": "linear response for U and V in r²SCAN, starting from the crystal as relaxed in r²SCAN+U+rVV10 (U = 1 eV on Cr)", "program": "dft", "settings": {"element": "Cr"}, "run_in": "r²SCAN+U+V", "as_run": ["The DFT code calculated U and V by linear response in r²SCAN, from small finite shifts of the levels, in the ground state's magnetic order and with no atom moved, and repeated that until they were self-consistent."], "by_quantity": ["band gap, spin moment of Cr: r²SCAN with its own U and V"], "in_general": "U, the repulsion within a d shell, and V, that with the ligands' p shells, come from their occupations' response to shifted levels, self-consistently in r²SCAN, on the ground state's structure and magnetic order. A U belongs to its functional and orbitals, here the 2+ ions'. Gaps missed measured ones by 0.4 eV on average in chlorides, bromides and chalcogenides, and 1 in oxides. MnF₂'s is over 3 eV too narrow. The DFT code calculates the states, their responses and each U and V. Our own scripts take means, gaps and orbitals' shares from its outputs, and the middle of any V that it gives only as a range.", "caveats": ["U and V are calculated, but the orbitals on which they act were chosen here partly for giving gaps nearer to some measured ones, perhaps including this crystal's.", "An early structure has it in P3₂12. This is the accepted one at room temperature, in C2/m."]}, "notes": ["The DFT code calculated U and V by linear response in r²SCAN, from small finite shifts of the levels, in the ground state's magnetic order and with no atom moved, and repeated that until they were self-consistent."], "values": {"mean_U_by_linear_response_in_r²SCAN_in_eV": 4.96, "mean_V_to_the_ligands_by_linear_response_in_r²SCAN_in_eV": 0.24, "band_gap_by_r²SCAN+U+V_in_eV": 3.09, "band_gap_by_r²SCAN+U_with_its_own_U_and_no_V_in_eV": 2.94, "largest_moment_of_an_atom_by_r²SCAN+U+V_in_μB": 2.86}, "structure": {"cell": {"a": 5.976, "b": 10.345, "c": 6.086, "beta": 108.55}, "sites": [["Cr", "4g", 0, 0.1666, 0], ["Cl", "4i", 0.2211, 0, 0.2331], ["Cl", "8j", 0.251, 0.3236, 0.2307]], "relaxed_in": "r²SCAN+U+rVV10 (U = 1 eV on Cr)", "starting_structure": "a calculated one from the Materials Project"}, "notes_on_the_results": {"notes": ["U: Cr 4.96 eV. V: Cr–Cl 0.24 eV at 2.35 Å.", "Raising the d levels of one Cr atom drives electrons out of its shell at 0.249 per eV with the potential held, and at 0.107 once the other electrons have responded. U is roughly the difference of those two rates' reciprocals.", "Occupations of the natural d orbitals, out of 1: Cr, 4.13 electrons, majority 1.00 × 3, 0.34 × 2 and minority 0.18 × 2, 0.04 × 3.", "Band gap: U and V give 3.09 eV, the same U alone gives 2.94 eV, and plain r²SCAN gives 2.36 eV.", "Moments within atomic spheres, with U and V, with the same U alone and with neither, in turn: Cr 2.86, 2.87 and 2.71 μB.", "Within 0.3 eV of the k-mesh's band edges, the valence band is 96% Cl p and 3% Cr d, and the conduction band 66% Cr d and 31% Cl p. Here d is counted on the 2+ ions' orbitals.", "The valence band's top has the majority spin, by 0.13 eV, and the conduction band's bottom has the majority spin, by 1.95 eV."]}, "run_times": {"this_calculation": ["r²SCAN+U+V self-consistent Hubbard parameters by finite-difference linear response in the cell and a supercell, with ground states and bands (64 atoms, 1 k-point, spin-polarised): 3.2 min on 32 vCPUs (AMD EPYC)."]}}